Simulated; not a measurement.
{"formula": "YOF", "space_group": "P4/nmm", "property": "orbital make-up of the electronic states", "method": {"name": "r²SCAN, with Löwdin's projections of the states", "program": "our DFT code", "known_error": "In our tests on 61 crystals, our DFT code and VASP agreed within 0.05 eV on a centre and 1 point on a share nine times in ten, but another choice of orbitals often changes a share by 10 to 60% of itself, and typically moves a centre by 0.1 eV, or by 0.3 for an early metal's d and 0.7 for a metal's p."}, "notes": ["Our DFT code projects the states on free atoms' orbitals, made orthogonal by Löwdin's method, and our own script averages over energy, so counts and shares are approximate.", "A shell's centre is the mean energy of the middle 80% of its filled states, over all its element's atoms, and its marks are the means around their 10% and 90% points. Its count includes its share of the bonds, so a formally empty shell has one too.", "What a shell has below the lowest energy that is counted, as in the 2s bands of N, O and F, is left out, so its count can be short.", "Energies are from the valence-band top, and states are counted down to −12 eV. A shell may have gaps between its marks, so its centre is a mean and needn't be a level. Weight in a distant band can pull a mark far out, and the centre too.", "The shares of the highest filled and the lowest empty state are means over any states that are degenerate with them. Those within 0.3 eV can differ, since a flatter band nearby can outweigh that state.", "The d shell of Y is wide enough to take in part of the neighbours' states, so its weight in the filled states can be too high.", "The remaining notes are on the crystal's structure and ground state.", "A crystal with this formula and space group has been made, but this one began from another, predicted structure, and needn't have the same arrangement of atoms.", "The gap in r²SCAN is typically 20 to 30% too narrow, by our tests."], "caution": "Some of these results are doubtful; see the notes after them.", "values": {"filled_shells": {"Y 4d": {"electrons_per_atom": 1.1, "centre_eV": -2.34, "lower_mark_eV": -3.9, "upper_mark_eV": -0.9}, "O 2p": {"electrons_per_atom": 4.9, "centre_eV": -1.34, "lower_mark_eV": -2.7, "upper_mark_eV": -0.3}, "F 2p": {"electrons_per_atom": 5.6, "centre_eV": -3.3, "lower_mark_eV": -4.0, "upper_mark_eV": -2.1}}, "shares_within_0.3_eV_of_the_valence_band_top_percent": {"O 2p": 91, "Y 4d": 5, "F 2p": 1, "the rest": 3}, "shares_within_0.3_eV_of_the_conduction_band_bottom_percent": {"Y 4d": 4, "O 2p": 1, "F 2p": 1, "the rest": 94}, "shares_of_the_highest_filled_state_percent": {"O 2p": 93, "Y 4d": 3, "F 2p": 1, "the rest": 3}, "shares_of_the_lowest_empty_state_percent": {"Y 4d": 1, "the rest": 99}}, "structure": {"origin_choice": 2, "cell": {"a": 3.866, "c": 5.495}, "sites": [["Y", "2c", 0.25, 0.25, 0.1971], ["O", "2a", 0.75, 0.25, 0], ["F", "2c", 0.25, 0.25, 0.5988]], "relaxed_in": "r²SCAN", "starting_structure": "a guess, made by putting other elements into a known structure and scaling its cell"}, "ground_state": {"method": "r²SCAN", "program": "our DFT code", "energy_above_hull_meV_per_atom": 114, "magnetic_order": "none"}, "notes_on_the_results": {"notes": ["The rest of the states lies in shells that aren't named, such as most elements' outer s, or in no orbital, as between the atoms. At the conduction-band bottom it is so large that the named shells are a poor description. Most metals' empty p shells aren't projected on, so their neighbours' counts and shares take in part of that weight.", "The remaining notes are on the crystal's structure and ground state.", "The crystal lies 114 meV per atom above another structure of this formula, a measured one (COD 2106385) in space group R-3m."]}, "run_times": {"this_property": ["Our DFT code, r²SCAN single point with density of states (6 atoms, 245 k-points, 1,960-point k-mesh for the density of states): 10 s on 4 vCPUs (AMD EPYC)."]}}